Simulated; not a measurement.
{"formula": "SrCd2Sb2", "space_group": "P-3m1", "property": "an insulator's quasiparticle gap, as photoemission measures it", "method": {"name": "a repeat of G₀W₀, starting from the crystal as relaxed in r²SCAN+rVV10", "program": "VASP 6.6.1", "settings": {"start": "r²SCAN"}, "as_run": ["G₀W₀ was repeated only on a coarser k-mesh and with the smaller bases, with no estimate of the repeat's own error. The corrections for finer meshes and for the largest basis are our DFT code's in both results, and are unchecked."], "by_quantity": ["band gap, least direct gap: G₀W₀ from r²SCAN"], "the_first_calculation_in_general": "One step of many-body perturbation theory corrects a starting functional's band edges for screened exchange and correlation. Excitons, phonons and spin–orbit coupling, which usually lower absorption edges, are left out. Started from r²SCAN it averaged 0.1 eV above 24 simple solids' measured gaps, and started from HSE06 0.3, scattering by 0.2. From r²SCAN, shallow filled d levels left gaps too narrow, by 1.4 eV in CuCl and 0.5 in ZnO, probably partly because our basis is incomplete. Our DFT code calculates the quasiparticle levels. Our own scripts extrapolate them in plane waves and k-points, interpolate the corrections onto the crystal's denser bands, and for heavy atoms may estimate spin–orbit coupling from its effect in r²SCAN."}, "caution": "Some of these results are doubtful; see the notes after them.", "structure": {"cell": {"a": 4.723, "c": 7.816}, "sites": [["Sr", "1a", 0, 0, 0], ["Cd", "2d", "1/3", "2/3", 0.3691], ["Sb", "2d", "1/3", "2/3", 0.7496]], "relaxed_in": "r²SCAN+rVV10", "starting_structure": "a measured one from the Crystallography Open Database"}, "values": {"band_gap_by_G₀W₀_from_r²SCAN_in_eV": 0.74, "least_direct_gap_by_G₀W₀_from_r²SCAN_in_eV": 0.79, "excess_of_the_least_direct_gap_over_the_band_gap_by_G₀W₀_from_r²SCAN_in_eV": 0.05}, "notes_on_the_results": {"notes": ["VASP repeated G₀W₀ from r²SCAN on the ground state's structure, with its own PAW files, on 4 k-points. A band edge lies off that mesh, so the two codes are taken to differ there as they do on it. VASP also repeated the runs that extrapolate the basis, up to a cutoff of 165 eV in the screening, on a coarse mesh. The corrections for finer meshes and higher cutoffs are our DFT code's.", "Band gap by G₀W₀: 0.74 eV with VASP's runs in place of those of our DFT code, against 0.68 from our DFT code alone. The least direct gap is 0.79 eV, against 0.73.", "G₀W₀ was repeated only on a coarser k-mesh and with the smaller bases, with no estimate of the repeat's own error. The corrections for finer meshes and for the largest basis are our DFT code's in both results, and are unchecked."]}, "run_times": {"this_calculation": ["VASP, G₀W₀@r²SCAN quasiparticle energies with their ground state, 3 runs (5 atoms, 4 k-points): from 56 s (384 bands, 100 eV screening cutoff) to 2.3 min (768 bands, 165 eV screening cutoff) on 16 vCPUs (AMD EPYC), summing to 5.3 min."]}}